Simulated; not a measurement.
{"formula": "La2CuAlS5", "space_group": "Cmc2_1", "property": "effective masses", "method": {"name": "r²SCAN without spin–orbit coupling or phonons, as the bare bands' conductivity masses, averaged over each edge's carriers at 300 K", "program": "The DFT code and BoltzTraP2 26.3.1", "known_error": "In our tests against HSE06 with spin–orbit coupling, r²SCAN's mean masses were 8% off for the electrons of 12 semiconductors and 13% off for the holes of nine, which were mostly too light."}, "notes": ["A carrier's mass is the harmonic mean over directions.", "The distance to the next band is the least at one k-point, among the states within 0.1 eV of the edge.", "Coordinates of k are in the reciprocal axes of the conventional cell.", "The remaining notes are on the crystal's structure and ground state.", "r²SCAN puts Cu's and Ag's filled d levels too high, so such a compound's gap is typically 0.6 to 1.1 eV too narrow, and can close."], "values": {"electron_mass_mₑ": 0.82, "electron_masses_by_direction_mₑ": {"along a": 0.53, "along c": 0.76, "along b": 2.1}, "electron_density_of_states_mass_mₑ": 0.95, "effective_density_of_conduction_states_at_300_K_per_cm3": 2.3e+19, "conduction_bottom_at": "zone-boundary point k = (0, 1, 0)", "distance_to_the_next_conduction_band_eV": 0.33, "hole_mass_mₑ": 1.0, "hole_masses_by_direction_mₑ": {"along b": 0.53, "along a": 1.8, "along c": 2.1}, "hole_density_of_states_mass_mₑ": 1.4, "effective_density_of_valence_states_at_300_K_per_cm3": 3.9e+19, "valence_top_at": "Γ", "distance_to_the_next_valence_band_eV": 0.04}, "structure": {"cell": {"a": 3.991, "b": 17.136, "c": 11.165}, "sites": [["La", "4a", 0, 0.1146, 0], ["La", "4a", 0, 0.12, 0.3807], ["Cu", "4a", 0, 0.2436, 0.5925], ["Al", "4a", 0, 0.4058, 0.2127], ["S", "4a", 0, 0.0414, 0.6376], ["S", "4a", 0, 0.3057, 0.3497], ["S", "4a", 0, 0.3107, 0.0467], ["S", "4a", 0, 0.3573, 0.6876], ["S", "4a", 0, 0.4915, 0.3892]], "relaxed_in": "r²SCAN", "starting_structure": "a calculated one from the Alexandria database"}, "ground_state": {"method": "r²SCAN", "program": "dft", "energy_above_hull_meV_per_atom": 41, "magnetic_order": "none"}, "run_times": {"this_property": ["r²SCAN single point with band energies, 6 runs (18 atoms, 24 k-points): from 15 s (bands at 34 k-points) to 68 s (bands at 320 k-points) on 16 vCPUs (AMD EPYC), summing to 4.1 min.", "BoltzTraP2, band interpolation and Boltzmann transport (18 atoms, 6 bands, 450 irreducible k-points): 16 s on 4 vCPUs (AMD EPYC).", "Together these used 66 vCPU-minutes."]}}